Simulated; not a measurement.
{"formula": "Ga2Se3", "space_group": "Cc", "property": "point defect", "of": {"defect": "Ga on Se's site", "site": ["Se", "4a", 0.1342, 0.4146, 0.3631]}, "method": {"name": "HSE06 supercell at one k-point, with the atoms held where r²SCAN left them after a search in PBEsol, and corrected for its size", "program": "VASP 6.6.1, with our DFT code for the band gap and the permittivities, and pydefect 0.10.1 for the correction", "known_error": "This sort of defect wasn't checked systematically, but donors' levels deeper than 0.1 eV were 0.3 eV from measured ones on average, and anion vacancies' 0.5 eV."}, "notes": ["The remaining notes are on the crystal's structure and ground state.", "The gap in r²SCAN is typically 20 to 30% too narrow, by our tests."], "caution": "Some of these results are doubtful; see the notes after them.", "values": {"host_band_gap_eV": 2.11, "stable_charges": [3, 1, 0, -1], "further_charges_may_be_stable": true, "transition_levels": [{"charges": "+3/+1", "above_valence_band_eV": 0.24, "below_conduction_band_eV": 1.87}, {"charges": "+1/0", "above_valence_band_eV": 1.45, "below_conduction_band_eV": 0.66}, {"charges": "0/-1", "above_valence_band_eV": 1.51, "below_conduction_band_eV": 0.59}]}, "structure": {"cell": {"a": 6.727, "b": 11.829, "c": 6.696, "beta": 108.6}, "sites": [["Ga", "4a", 0, 0.085, 0], ["Ga", "4a", 0.032, 0.2514, 0.5036], ["Se", "4a", 0.1342, 0.4146, 0.3631], ["Se", "4a", 0.145, 0.2565, 0.8898], ["Se", "4a", 0.1617, 0.0782, 0.3849]], "relaxed_in": "r²SCAN", "starting_structure": "a measured one from the Crystallography Open Database"}, "ground_state": {"method": "r²SCAN", "program": "our DFT code", "energy_above_hull_meV_per_atom": 0, "magnetic_order": "none"}, "notes_on_the_results": {"notes": ["Charges from +3 to −3 were calculated, in a supercell of 50 atoms whose images lie 10.9 Å apart. There, at one mean-value k-point, away from Γ, VASP relaxed 21 defect structures with PBEsol, and then, with r²SCAN, the best at each charge that the defect held. A relaxation stops, often at its first step in the second functional, once it is predicted to gain under 4 meV more in the first or 8 meV in the second, and that gain is counted. One that runs out of steps may have up to 50 meV left. The size correction (after Kumagai and Oba) uses a static permittivity of 9.5 to 12.0 by axis. Of three sites it is on the one that is lowest at a charge of −3, by 0.06 and 0.15 eV in PBEsol. Its other charges were started only there, and on another site its levels may differ.", "VASP then ran HSE06 on seven of the defect's structures and on the perfect cell, with the atoms held. Those are the states that were stable in r²SCAN or might become so, and the hybrid hasn't tested any other charge. The valence-band top is the perfect cell's highest level, moved by r²SCAN's step from its k-point to the true top, and the gap of 2.1 eV is HSE06's by our DFT code.", "As the Fermi level rises through the gap, the defect's charge seems to go from +3 to +1, then 0, then −1. (+3/+1) lies 0.24 eV above the valence-band top and 1.87 eV below the conduction-band bottom. It takes more than one electron at once (negative U), and there the charge +2 lies 0.30 eV higher. (+1/0) lies 1.45 eV above the valence-band top and 0.66 eV below the conduction-band bottom. (0/−1) lies 1.51 eV above the valence-band top and 0.59 eV below the conduction-band bottom.", "Counting from the valence-band top, the study from r²SCAN's energies, in the same gap, has (+3/+1) at 0.15 eV; (+1/0) at 1.26 eV; (0/−1) at 1.47 eV.", "At a charge of −1, it has 2 Ga at 2.62 to 2.69 Å and 3 Se at 2.96 to 3.03 Å, where Se had 2 Ga at 2.34 Å, and lies 1.1 Å off the site. At a charge of 0, with one unpaired electron and 47% of the atoms' spin on two Ga, it has 2 Ga at 2.52 to 2.61 Å and 2 Se at 2.86 to 2.95 Å, where Se had 2 Ga at 2.34 Å, and lies 0.9 Å off the site. At a charge of +1, it has 3 Se at 2.67 to 2.86 Å and 1 Ga at 3.07 Å, where Se had 2 Ga at 2.34 Å (of which 1 Ga is now 3.36 Å away), and lies 1.6 Å off the site. At a charge of +3, it has 3 Se at 2.51 to 2.81 Å and 1 Ga at 2.68 Å, where Se had 2 Ga at 2.34 Å (of which 1 Ga is now 4.32 Å away), and lies 1.6 Å off the site, and one Ga atom has moved 0.9 Å away from the defect's site.", "That near the valence-band top, and at so high a charge, (+3/+1) may not lie in the gap at all, given the error of the correction for the cell's size.", "No charge more positive than +3 was calculated, though it may reach one, so a level may be missing. Only the nearest neighbours are listed, so longer bonds may be left out.", "The study in r²SCAN has these doubts, which the hybrid hasn't tested. A separate search, for the crystal's doping limits, found this defect lower, with a formation energy at the valence-band top of 3.09 eV at a charge of −1, though perhaps on another site. So a stable charge or a level may be missing or wrong here.", "The charge 0 is stable by only 0.03 eV, which is within this method's error, so it may not be stable at all.", "The remaining notes are on the crystal's structure and ground state.", "Only estimates put some other structures of this formula higher, so one may still be lower. They rest partly on a stored DFT result in VASP's r²SCAN, shifted by a fit to the scale of our DFT code's r²SCAN, and partly on a structure that a learned potential relaxed, and DFT didn't."]}, "run_times": {"this_property": ["Our DFT code, r²SCAN single point (10 atoms, 36 k-points): 5 s on 4 vCPUs (AMD EPYC 9R05).", "Our DFT code, HSE06 single point with band energies (10 atoms, 36 k-points, bands at 1 k-point): 69 s on 16 vCPUs (AMD EPYC).", "Our DFT code, r²SCAN single point with band energies (10 atoms, 80 k-points, bands at 4 k-points): 47 s on 4 vCPUs (Intel Xeon).", "Our DFT code, r²SCAN DFPT Γ-point phonons, permittivity and Born charges with their ground state (10 atoms, 4×4×4 k-mesh, 6×6×6 k-mesh for the density and further k-points of its own for the field's response): 2.1 min on 16 vCPUs (AMD EPYC).", "pydefect, finite-size charge corrections, 30 runs: 2 to 4 s each on 4 vCPUs (AMD EPYC), summing to 70 s.", "Its runs, timed or not, include those on the perfect crystal, and the semilocal search for the defect's structures."]}}